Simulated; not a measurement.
{"formula": "Ca6P2N", "space_group": "P2_1/c", "property": "plasma frequency and Fermi velocity", "method": {"name": "r²SCAN+rVV10", "program": "The DFT code and BoltzTraP2 26.3.1", "known_error": "In our tests on 28 metals, its plasma frequencies missed the measured ones by 13% in the median and were mostly too high, most of all in the magnets Fe and FeSn, at 1.7 and 2.6 times the measured."}, "notes": ["BoltzTraP2 interpolated the bands from 350 irreducible k-points. The sums over the Fermi surface are at 300 K, without spin–orbit coupling. The plasma frequency is Drude's, unscreened. All electrons are taken to have one mean free path λ, which isn't calculated. Correlations that make electrons heavier are left out.", "These are the figures of the magnetic order that is given, and can change much with that order.", "The remaining notes are on the crystal's structure and ground state.", "r²SCAN+rVV10 can give a metal moments that are too large, or that the real one lacks, and can choose the wrong order."], "caution": "Some of these results are doubtful; see the notes after them.", "structure": {"cell": {"a": 6.514, "b": 7.55, "c": 11.119, "beta": 124.46}, "sites": [["Ca", "4e", 0.1212, 0.0381, 0.2436], ["Ca", "4e", 0.2134, 0.7101, 0.0574], ["Ca", "4e", 0.3671, 0.1586, 0.0601], ["P", "4e", 0.2921, 0.1081, 0.7451], ["N", "2a", 0, 0, 0]], "relaxed_in": "r²SCAN+rVV10", "starting_structure": "a calculated one from the Alexandria database"}, "values": {"plasma_frequency_eV": 0.25, "rms_fermi_velocity_1e5_m_per_s": 1.43, "resistivity_times_mean_free_path_1e-16_ohm_m2": null, "lowest_plasma_frequency_eV": 0.22, "highest_plasma_frequency_eV": 0.29, "resistivity_times_mean_free_path_along_best_axis_1e-16_ohm_m2": 981, "resistivity_times_mean_free_path_along_worst_axis_1e-16_ohm_m2": null, "spin_polarisation_of_current_percent": 100}, "ground_state": {"method": "r²SCAN+rVV10", "program": "dft", "energy_above_hull_meV_per_atom": 63, "magnetic_order": "ferromagnetic"}, "notes_on_the_results": {"notes": ["The plasma frequency is 0.29 eV at 9° from [10−1] and 0.22 across that direction, with a root mean square of 0.25.", "The resistivity times λ is 981 × 10⁻¹⁶ Ω m² at 10° from [10−1], 1400 along b and 1500 at 25° from [101], with a harmonic mean of 1300. A product of over 999 isn't given as a value, since it is only rough, and the k-mesh's noise can make it far too low.", "The mean plasma frequency is 0.25 eV for the majority spin and 0.00 eV for the minority spin, which add in squares. In these sums the two spins have 0.03 and 0.00 states per eV and atom. With one relaxation time, the current's spin polarisation is 100%, in favour of the majority spin.", "In this method it has few carriers, whose number rests on a slight overlap of the bands, so these figures are only rough.", "The remaining notes are on the crystal's structure and ground state.", "The ground state's bands, in r²SCAN+rVV10, touch or overlap only slightly, and that functional can close a real gap."]}, "run_times": {"this_property": ["r²SCAN+rVV10 single point with band energies, 5 runs (18 atoms, 200 k-points, spin-polarised): from 51 s (bands at 55 k-points) to 85 s (bands at 320 k-points) on 16 vCPUs (AMD EPYC), summing to 5.8 min.", "BoltzTraP2, band interpolation and Boltzmann transport, 3 runs (18 atoms): from 2 s (10 bands, 55 irreducible k-points) to 3 s (12 bands, 350 irreducible k-points) on 4 vCPUs (Intel Xeon), summing to 8 s.", "Together these used 93 vCPU-minutes."]}}